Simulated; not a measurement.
{"formula": "AgCuOTe", "space_group": "P4/nmm", "property": "orbital make-up of the electronic states", "method": {"name": "r²SCAN, with Löwdin's projections of the states", "program": "our DFT code", "known_error": "In our tests on 61 crystals, our DFT code and VASP agreed within 0.05 eV on a centre and 1 point on a share nine times in ten, but another choice of orbitals often changes a share by 10 to 60% of itself, and typically moves a centre by 0.1 eV, or by 0.3 for an early metal's d and 0.7 for a metal's p."}, "notes": ["Our DFT code projects the states on free atoms' orbitals, made orthogonal by Löwdin's method, and our own script averages over energy, so counts and shares are approximate.", "A shell's centre is the mean energy of the middle 80% of its filled states, over all its element's atoms, and its marks are the means around their 10% and 90% points. Its count includes its share of the bonds, so a formally empty shell has one too.", "What a shell has below the lowest energy that is counted, as in the 2s bands of N, O and F, is left out, so its count can be short.", "Energies are from the Fermi level, and states are counted down to −12 eV, or −17 for Te 5s. A shell may have gaps between its marks, so its centre is a mean and needn't be a level. Weight in a distant band can pull a mark far out, and the centre too.", "Densities of states are of both spins, and are converged to about 5%, except beside narrow peaks and in dips. Those at the Fermi level are averaged over about 0.1 eV, so beside a steep edge they take in its tail.", "The rest of the states lies in shells that aren't named, such as most elements' outer s, or in no orbital, as between the atoms. Most metals' empty p shells aren't projected on, so their neighbours' counts and shares take in part of that weight.", "These states are calculated without spin–orbit coupling, which would split Te 5p.", "The remaining notes are on the crystal's structure and ground state.", "r²SCAN binds monovalent Cu in oxides too weakly against divalent Cu and the metal, by about 0.1 eV for each Cu atom in our test against measurement. So it makes Cu₂O unstable against CuO and Cu, though the real one is stable.", "r²SCAN can give a metal moments that are too large, or that the real one lacks, and can choose the wrong order."], "caution": "The crystal's structure or ground state is in some doubt; see the notes after the results.", "structure": {"origin_choice": 2, "cell": {"a": 3.807, "c": 10.79}, "sites": [["Ag", "2c", 0.25, 0.25, 0.4173], ["Cu", "2c", 0.25, 0.25, 0.9692], ["O", "2a", 0.75, 0.25, 0], ["Te", "2c", 0.25, 0.25, 0.6857]], "relaxed_in": "r²SCAN", "starting_structure": "a calculated one from the Open Quantum Materials Database"}, "values": {"filled_shells": {"Ag 4d": {"electrons_per_atom": 9.8, "centre_eV": -4.35, "lower_mark_eV": -5.2, "upper_mark_eV": -3.0}, "Cu 3d": {"electrons_per_atom": 9.2, "centre_eV": -2.67, "lower_mark_eV": -5.4, "upper_mark_eV": -1.2}, "O 2p": {"electrons_per_atom": 5.2, "centre_eV": -4.09, "lower_mark_eV": -6.7, "upper_mark_eV": -0.9}, "Te 5s": {"electrons_per_atom": 1.9, "centre_eV": -11.19, "lower_mark_eV": -11.8, "upper_mark_eV": -6.9}, "Te 5p": {"electrons_per_atom": 4.5, "centre_eV": -2.59, "lower_mark_eV": -5.2, "upper_mark_eV": -0.3}}, "states_at_the_fermi_level_per_eV_per_atom": 0.35, "mean_states_per_eV_per_atom_in_ranges_from_the_fermi_level": {"−1.5 to 0 eV": 0.74, "−0.3 to 0 eV": 0.61, "0 to 0.3 eV": 0.27, "0 to 1.5 eV": 0.29}, "shares_at_the_fermi_level_percent": {"Te 5p": 60, "O 2p": 13, "Cu 3d": 12, "Ag 4d": 11, "Te 5s": 1, "the rest": 3}, "states_at_the_fermi_level_per_eV_per_atom_of_its_element": {"Ag 4d": 0.15, "Cu 3d": 0.17, "O 2p": 0.18, "Te 5s": 0.007, "Te 5p": 0.84}}, "ground_state": {"method": "r²SCAN", "program": "our DFT code", "energy_above_hull_meV_per_atom": 177, "magnetic_order": "antiferromagnetic"}, "notes_on_the_results": {"notes": ["Within 1.5 eV of the Fermi level the density of states, per eV and atom and averaged over about 0.1 eV, is highest (0.92) at −0.40 eV. It stays above half of that from −2.93 to −0.03 eV, which reaches beyond those 1.5 eV. Within 1.5 eV of the Fermi level it is lowest (0.22) at +0.70 eV.", "The remaining notes are on the crystal's structure and ground state.", "The crystal's relaxation moved far from the starting structure."]}, "run_times": {"this_property": ["Our DFT code, r²SCAN single point with density of states (16 atoms, 196 k-points, 864-point k-mesh for the density of states, spin-polarised): 74 s on 16 vCPUs (AMD EPYC)."]}}